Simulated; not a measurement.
{"formula": "PbWO4", "space_group": "I4_1/a", "property": "a first look at the mean thermal expansion and, from orthorhombic up, each axis's", "method": {"name": "quasi-harmonic phonons in a learned potential, starting from the crystal as relaxed in r²SCAN", "program": "the learned potential PET-OMat", "settings": {"potential": "PET-OMat"}, "run_in": "PET-OMat", "by_quantity": ["bulk modulus: PET-OMat, Reuss's bound at 300 K, on a structure that the potential relaxed and DFT didn't", "Grüneisen parameter: PET-OMat, quasi-harmonic to first order, on a structure that the potential relaxed and DFT didn't, at 300 K", "heat capacity: PET-OMat, quasi-harmonic to first order, at constant pressure, on a structure that the potential relaxed and DFT didn't, at 300 K", "linear thermal expansion: PET-OMat, quasi-harmonic to first order, on a structure that the potential relaxed and DFT didn't, at 300 K; a mean over directions"], "in_general": "The potential, not DFT, relaxes the crystal, whose phonons are calculated with it pulled and pushed. Grüneisen's relation gives the expansion, at the volume of 0 K. A potential's phonons can change erratically with strain. Which axis expands most is often wrong. The potential gives the forces and stresses. Our own scripts relax the crystal and take its compliance and force constants by finite differences, phonopy interpolates those, and the scripts sum over the modes.", "caveats": ["This first-order formula was chosen here over the full quasi-harmonic one because it matched measured expansions better, and this crystal may have been among those compared."]}, "caution": "Some of these results are doubtful; see the notes after them.", "structure": {"origin_choice": 2, "cell": {"a": 5.482, "c": 12.029}, "sites": [["Pb", "4a", 0, 0.25, 0.125], ["W", "4b", 0, 0.25, 0.625], ["O", "16f", 0.1412, 0.0182, 0.7073]], "relaxed_in": "r²SCAN", "starting_structure": "a measured one from the Crystallography Open Database"}, "values": {"mean_linear_thermal_expansion_at_300_K_by_a_learned_potential_in_10⁻⁶/K": 17.1, "mean_linear_thermal_expansion_from_300_to_1000_K_by_a_learned_potential_in_10⁻⁶/K": null, "mean_Grüneisen_parameter_at_300_K_by_a_learned_potential": 1.57, "thermal_pressure_coefficient_at_300_K_by_a_learned_potential_in_MPa/K": 3.29, "Reuss_bulk_modulus_at_300_K_by_a_learned_potential_in_GPa": "61.3 (and 65.5 at 0 K without vibrations)", "heat_capacity_at_constant_pressure_at_300_K_by_a_learned_potential_in_J/(K·mol_of_atoms)": 20.5, "thermal_expansion_along_a_at_300_K_by_a_learned_potential_in_10⁻⁶/K": 19.4, "thermal_expansion_along_b_at_300_K_by_a_learned_potential_in_10⁻⁶/K": 19.4, "thermal_expansion_along_c_at_300_K_by_a_learned_potential_in_10⁻⁶/K": 12.4}, "notes_on_the_results": {"notes": ["Thermal expansion, quasi-harmonic to first order, in the learned potential PET-OMat, which learned PBE. The potential itself relaxed the crystal, to 15.75 Å³ per atom, and every value here is for that structure, which DFT didn't relax. The phonons are on a dense mesh, with the crystal pulled and pushed a little. The axes are those of its cell in I4_1/a, with a = 5.57 and c = 12.20 Å. The values along them are very unsure: the length of our pulls alone can part two equivalent directions by 10 × 10⁻⁶/K, as it did when hcp Zr was treated as orthorhombic. It leaves out electrons, spins, defects, melting and other changes of phase, and any anharmonicity beyond the modes' shift with strain. PET-OMat learned the oxides and fluorides of W with a Hubbard U.", "At 300 K the mean linear coefficient is 17.1 × 10⁻⁶/K: 19.4 across c and 12.4 along c. The mean coefficient is 14.0 at 100 K, 16.3 at 200 K, 17.5 at 400 K, 17.7 at 500 K and 17.9 at 700 K. By 1000 K its length along an axis has changed by over 1.7%, beyond which this first-order theory isn't trusted. At face value, and if the crystal stays solid, it gives an average of 17.8 from 300 to 1000 K, which isn't counted as a result. The modes and the stiffness are kept as at 0 K, so a real crystal's coefficient usually rises further when hot.", "At 300 K the coefficient is the mean Grüneisen parameter, 1.57, times the heat capacity, 2.09 J/(K cm³), over three times the bulk modulus, 64.2 GPa by Reuss's bound, all at the volume that zero-point motion gives at 0 K. The first two multiply to the thermal pressure coefficient, by which the pressure rises at fixed volume: 3.29 MPa/K.", "The lowest third of the modes, at 64 cm⁻¹ on average and with 49% of their kinetic energy on Pb, have a Grüneisen parameter of 2.90, and add 13.0 × 10⁻⁶/K to the mean coefficient. For the middle third (223 cm⁻¹, 95% on O) those are 0.73 and 3.0, and for the highest (627 cm⁻¹, 93% on O) 0.48 and 1.1.", "If the cell were held, the thermal pressure would grow by 3.67 across c and 2.86 along c, in MPa/K. The compliances that turn that into strain, at the volume of 0 K, are S₁₁ + S₁₂ = 9.25, S₁₃ = −5.07 and S₃₃ = 17.4 per TPa.", "Zero-point motion changes the static crystal's volume by +0.52%, and warming to 300 K by a further +1.24%. That takes the bulk modulus from the static crystal's 65.5 GPa to 61.3. The heat capacity at 300 K is 20.0 J/(K·mol of atoms) at constant volume, and 20.5 at constant pressure."], "on_the_method": {"caveats": ["The phonons are on a dense mesh, with the crystal pulled and pushed a little. The axes are those of its cell in I4_1/a, with a = 5.57 and c = 12.20 Å. The values along them are very unsure: the length of our pulls alone can part two equivalent directions by 10 × 10⁻⁶/K, as it did when hcp Zr was treated as orthorhombic. It leaves out electrons, spins, defects, melting and other changes of phase, and any anharmonicity beyond the modes' shift with strain."]}}, "run_times": {"this_calculation": ["The learned potential PET-OMat, relaxation (12 atoms): 13 s on 4 vCPUs (AMD EPYC).", "The learned potential PET-OMat, relaxation, and quasi-harmonic phonons in supercells (12-atom unit cell): 1.8 min on 4 vCPUs (AMD EPYC).", "Together these used 8.0 vCPU-minutes."]}}